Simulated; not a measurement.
{"formula": "SnGeI4", "space_group": "P2/m", "property": "effective masses", "method": {"name": "r²SCAN+rVV10 without spin–orbit coupling or phonons, as the bare bands' conductivity masses, averaged over each edge's carriers at 300 K", "program": "The DFT code and BoltzTraP2 26.3.1", "known_error": "In our tests against HSE06 with spin–orbit coupling, r²SCAN's mean masses were 8% off for the electrons of 12 semiconductors and 13% off for the holes of nine, which were mostly too light."}, "notes": ["The layers lie in the bc plane.", "A carrier's mass is the harmonic mean over directions.", "The distance to the next band is the least at one k-point, among the states within 0.1 eV of the edge.", "Spin–orbit coupling on its heavy atoms can change the masses markedly.", "Coordinates of k are in the reciprocal axes of the conventional cell.", "The remaining notes are on the crystal's structure and ground state.", "The gap of a halide in r²SCAN+rVV10 is typically 25 to 35% too narrow, by our tests.", "With spin–orbit coupling a gap in r²SCAN+rVV10 is usually too narrow, so it needn't be nearer the real one than the gap without."], "structure": {"cell": {"a": 6.951, "b": 4.331, "c": 7.587, "beta": 89.6}, "sites": [["Sn", "1a", 0, 0, 0], ["Ge", "1f", 0, 0.5, 0.5], ["I", "2m", 0.2524, 0, 0.6521], ["I", "2n", 0.2653, 0.5, 0.1817]], "relaxed_in": "r²SCAN+rVV10", "starting_structure": "a calculated one from the Alexandria database"}, "values": {"electron_mass_mₑ": 0.36, "electron_masses_by_direction_mₑ": {"along c": 0.25, "along b": 0.26, "along a": 1.5}, "electron_mass_within_layers_mₑ": 0.26, "electron_density_of_states_mass_mₑ": 0.43, "effective_density_of_conduction_states_at_300_K_per_cm3": 7e+18, "conduction_bottom_at": "zone-boundary point k = (0.5, 0, 0)", "distance_to_the_next_conduction_band_eV": 0.45, "hole_mass_mₑ": 1.3, "hole_masses_by_direction_mₑ": {"at 20° from c": 0.78, "along b": 1.3, "at 20° from the normal to the bc plane": 3.0}, "hole_mass_within_layers_mₑ": 1.0, "hole_density_of_states_mass_mₑ": 2.4, "effective_density_of_valence_states_at_300_K_per_cm3": 9.3e+19, "valence_top_at": "near k = (0.17, 0, 0.4)", "distance_to_the_next_valence_band_eV": 0.39}, "ground_state": {"method": "r²SCAN+rVV10", "program": "dft", "energy_above_hull_meV_per_atom": 7, "magnetic_order": "none"}, "run_times": {"this_property": ["r²SCAN+rVV10 single point with band energies, 3 runs (6 atoms, 48 k-points): from 15 s (bands at 1 k-point) to 22 s (bands at 95 k-points) on 4 vCPUs (Intel Xeon), summing to 59 s.", "r²SCAN+rVV10 single point with band energies, 4 runs (6 atoms, 48 k-points): from 11 s (bands at 271 k-points) to 16 s (bands at 320 k-points) on 16 vCPUs (Intel Xeon), summing to 54 s.", "BoltzTraP2, band interpolation and Boltzmann transport (6 atoms, 3 bands, 651 irreducible k-points): 22 s on 4 vCPUs (AMD EPYC).", "Together these used 20 vCPU-minutes."]}}